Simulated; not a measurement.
{"formula": "TaNb6Al", "space_group": "Pm-3", "property": "plasma frequency and Fermi velocity", "method": {"name": "r²SCAN", "program": "The DFT code and BoltzTraP2 26.3.1", "known_error": "In our tests on 28 metals, its plasma frequencies missed the measured ones by 13% in the median and were mostly too high, most of all in the magnets Fe and FeSn, at 1.7 and 2.6 times the measured."}, "notes": ["BoltzTraP2 interpolated the bands from 589 irreducible k-points. The sums over the Fermi surface are at 300 K, without spin–orbit coupling. The plasma frequency is Drude's, unscreened. All electrons are taken to have one mean free path λ, which isn't calculated. Correlations that make electrons heavier are left out."], "values": {"plasma_frequency_eV": 3.03, "rms_fermi_velocity_1e5_m_per_s": 2.79, "resistivity_times_mean_free_path_1e-16_ohm_m2": 16.2}, "structure": {"cell": {"a": 5.231}, "sites": [["Ta", "1a", 0, 0, 0], ["Nb", "6f", 0.2477, 0, 0.5], ["Al", "1b", 0.5, 0.5, 0.5]], "relaxed_in": "r²SCAN", "starting_structure": "a calculated one from the Alexandria database"}, "ground_state": {"method": "r²SCAN", "program": "dft", "energy_above_hull_meV_per_atom": 0, "magnetic_order": "none"}, "notes_on_the_results": {"notes": ["On their own k-mesh, these sums have 0.81 states per eV and atom at the Fermi level."]}, "run_times": {"this_property": ["r²SCAN single point with band energies, 2 runs (8 atoms, 432 k-points): 10 s (bands at 38 k-points) and 13 s (bands at 90 k-points) on 4 vCPUs (AMD EPYC).", "r²SCAN single point with band energies, 5 runs (8 atoms, 432 k-points): from 9 s (bands at 589 k-points) to 11 s (bands at 320 k-points) on 16 vCPUs (AMD EPYC), summing to 49 s.", "BoltzTraP2, band interpolation and Boltzmann transport, 4 runs (8 atoms, 8 bands): from 3 s (38 irreducible k-points) to 7 s (589 irreducible k-points) on 4 vCPUs (AMD EPYC), summing to 16 s.", "Together these used 16 vCPU-minutes."]}}